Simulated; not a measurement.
{"formula": "Cs7Fe2O8", "space_group": "P2_1/c", "property": "orbital make-up of the electronic states", "method": {"name": "r²SCAN+U (U = 2.5 eV on Fe), with Löwdin's projections of the states", "program": "our DFT code", "known_error": "In our tests on eleven compounds of Cr to Ni, VASP's U, which acts on other orbitals than our DFT code's, gave the d states 1 to 9 points more of the valence edge, in one made the lowest empty state another band's, and moved the d states' centre up by up to 0.4 eV and the anion's p down by up to 0.6 in the five where those were compared, while another choice of orbitals often changes a share by 10 to 60% of itself."}, "notes": ["Our DFT code projects the states on free atoms' orbitals, made orthogonal by Löwdin's method, and our own script averages over energy, so counts and shares are approximate.", "A shell's centre is the mean energy of the middle 80% of its filled states, over all its element's atoms, and its marks are the means around their 10% and 90% points. Its count includes its share of the bonds, so a formally empty shell has one too.", "What a shell has below the lowest energy that is counted, as in the 2s bands of N, O and F, is left out, so its count can be short.", "Energies are from the valence-band top, and states are counted down to −12 eV, or −17 for Cs 5p. A shell may have gaps between its marks, so its centre is a mean and needn't be a level. Weight in a distant band can pull a mark far out, and the centre too.", "The U lowers the filled states of the shell that it acts on and raises the empty ones, so these figures depend on its size.", "The shares of the highest filled and the lowest empty state are means over any states that are degenerate with them. Those within 0.3 eV can differ, since a flatter band nearby can outweigh that state.", "The rest of the states lies in shells that aren't named, such as most elements' outer s, or in no orbital, as between the atoms. Most metals' empty p shells aren't projected on, so their neighbours' counts and shares take in part of that weight.", "The empty d shell of Cs isn't projected on, so the other atoms' shares take in part of that weight.", "These states are calculated without spin–orbit coupling, which would split Cs 5p.", "The remaining notes are on the crystal's structure and ground state.", "In our tests on oxides, the gap in r²SCAN with a U missed measured ones by 0.5 eV on average, and was about as often too wide as too narrow.", "r²SCAN+U can choose the wrong magnetic order, or give one to a crystal that really has none."], "caution": "The crystal's structure or ground state is in some doubt; see the notes after the results.", "structure": {"cell": {"a": 6.632, "b": 11.084, "c": 21.747, "beta": 92.32}, "sites": [["Cs", "4e", 0.1024, 0.0561, 0.1251], ["Cs", "4e", 0.114, 0.6675, 0.8039], ["Cs", "4e", 0.1992, 0.0594, 0.451], ["Cs", "4e", 0.2798, 0.7167, 0.1334], ["Cs", "4e", 0.307, 0.1074, 0.9665], ["Cs", "4e", 0.3735, 0.5039, 0.2872], ["Cs", "4e", 0.394, 0.1459, 0.61], ["Fe", "4e", 0.2236, 0.1662, 0.2914], ["Fe", "4e", 0.2194, 0.726, 0.4722], ["O", "4e", 0.0044, 0.696, 0.9365], ["O", "4e", -0.0078, 0.5885, 0.2314], ["O", "4e", 0.1789, 0.2158, 0.8403], ["O", "4e", 0.2111, 0.6153, 0.5323], ["O", "4e", 0.3124, 0.641, 0.4076], ["O", "4e", 0.3355, 0.2414, 0.2324], ["O", "4e", 0.3675, 0.049, 0.3216], ["O", "4e", 0.3658, 0.6547, 0.0093]], "relaxed_in": "r²SCAN+U (U = 2.5 eV on Fe)", "starting_structure": "a calculated one from the Materials Cloud three-dimensional crystals database, as copied in the data set Massive Atomic Diversity"}, "values": {"filled_shells": {"Cs 5p": {"electrons_per_atom": 5.9, "centre_eV": -8.57, "lower_mark_eV": -9.3, "upper_mark_eV": -7.8}, "Fe 3d": {"electrons_per_atom": 5.8, "centre_eV": -5.08, "lower_mark_eV": -6.9, "upper_mark_eV": -1.6}, "O 2p": {"electrons_per_atom": 5.1, "centre_eV": -2.45, "lower_mark_eV": -4.9, "upper_mark_eV": -0.8}}, "shares_within_0.3_eV_of_the_valence_band_top_percent": {"O 2p": 76, "Fe 3d": 18, "the rest": 6}, "shares_within_0.3_eV_of_the_conduction_band_bottom_percent": {"O 2p": 61, "Fe 3d": 33, "the rest": 7}, "shares_of_the_highest_filled_state_percent": {"O 2p": 77, "Fe 3d": 18, "the rest": 5}, "shares_of_the_lowest_empty_state_percent": {"O 2p": 58, "Fe 3d": 33, "the rest": 9}, "other_spins_edge_below_the_valence_band_top_eV": 0.69, "other_spins_edge_above_the_conduction_band_bottom_eV": 1.3, "top_and_bottom_have_opposite_spins": false}, "ground_state": {"method": "r²SCAN+U", "program": "our DFT code", "energy_above_hull_meV_per_atom": 0, "magnetic_order": "ferromagnetic", "kind_of_order_is_decided_in_this_method": false}, "notes_on_the_results": {"notes": ["The highest energy at which Cs 5p holds most of the states is −7.67 eV, and the next band begins 0.45 eV above that.", "The remaining notes are on the crystal's structure and ground state.", "The magnetic order is undecided, since the lowest states are too close to rank with confidence.", "The electrons with a U may settle in several states, and this is the lowest that a search found in this cell."]}, "run_times": {"this_property": ["Our DFT code, r²SCAN+U single point with density of states (68 atoms, 45 k-points, 135-point k-mesh for the density of states, spin-polarised): 15 min on 32 vCPUs (Intel Xeon)."]}}